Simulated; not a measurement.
{"formula": "C3H6N4O3", "space_group": "C2/c", "property": "refractive index and optical absorption", "method": {"name": "r²SCAN+rVV10 by independent particles, moved to HSE06's gap, without excitons, local fields, phonons or spin–orbit coupling", "program": "dft", "known_error": "In our tests on three crystals of molecules or rare-gas atoms the refractive index was 6 to 9% too high, partly because their relaxed cells are denser than the measured ones."}, "notes": ["Local fields, which are strong in a molecule or a molecular ion, would lower the index most along its bonds, and can halve the birefringence, though they hardly changed a carbonate's.", "The onsets rest on HSE06's gap, which is too narrow in such crystals, and leave out excitons, which lower a real edge and so take back much of that error, or reverse it. In our two tests, that gap lay 0.3 and 0.4 eV above the measured edge of absorption.", "Coordinates of k are in the reciprocal axes of the conventional cell.", "The remaining notes are on the crystal's structure and ground state.", "In a crystal of molecules, the gap in r²SCAN+rVV10 was typically 35 to 45% narrower than by G₀W₀ in our tests."], "values": {"refractive_index_at_long_wavelengths": 1.69, "electronic_permittivity": 2.86, "refractive_index_at_589_nm": 1.71, "refractive_index_at_589_nm_by_polarisation": {"at 41° from a": 1.48, "along b": 1.81, "at 43° from c": 1.83}, "birefringence_at_long_wavelengths": 0.322, "birefringence_at_589_nm": 0.342, "abbe_number": 43, "onset_of_direct_absorption_at_1_per_μm_eV": 5.89, "onset_above_band_gap_eV": 0.02, "onset_of_direct_absorption_at_10_per_μm_eV": 6.2, "direct_absorption_at_589_nm_per_μm": 0, "efficiency_of_an_ideal_solar_cell_0.5_μm_thick_by_direct_absorption_percent": 0.0}, "structure": {"cell": {"a": 7.021, "b": 7.061, "c": 20.921, "beta": 92.83}, "sites": [["C", "8f", 0.0068, 0.2005, 0.1256], ["C", "8f", 0.0907, 0.0877, 0.9373], ["C", "8f", 0.168, 0.4141, 0.2054], ["H", "8f", 0.0256, 0.4289, 0.6354], ["H", "8f", 0.1442, 0.057, 0.6216], ["H", "8f", 0.1356, 0.3041, 0.7005], ["H", "8f", 0.1799, 0.4197, 0.0015], ["H", "8f", 0.1889, 0.1267, 0.2018], ["H", "8f", 0.2707, 0.1341, 0.4574], ["O", "8f", 0.0498, 0.2573, 0.9448], ["O", "8f", 0.1068, 0.3137, 0.3992], ["O", "8f", 0.2334, 0.0869, 0.7432], ["N", "8f", 0.0241, 0.0145, 0.1069], ["N", "8f", 0.1, 0.4285, 0.6782], ["N", "8f", 0.1327, 0.2408, 0.1763], ["N", "8f", 0.2351, 0.0008, 0.9679]], "relaxed_in": "r²SCAN+rVV10", "starting_structure": "a measured one from the Crystallography Open Database"}, "ground_state": {"method": "r²SCAN+rVV10", "program": "dft", "energy_above_hull_meV_per_atom": 5, "magnetic_order": "none"}, "notes_on_the_results": {"notes": ["Every transition is moved up by 1.08 eV, which makes the least direct gap 5.88 eV, as in HSE06. That is also its band gap.", "The transition across r²SCAN+rVV10's least direct gap, at the zone-boundary point k = (0, 1, 0), is weak: its Kane energy 2|p|²/m is 0.09 eV, as a mean over polarisations. Several states lie at each end, and the Kane energy is summed over those at one end. The first transition at that point whose mean Kane energy is 1 eV or more lies 0.71 eV higher.", "Some polarisation reaches 1 per μm at 5.88 eV, and at 6.18 eV all of them do, a spread of 0.30 eV. The first polarisation lies at 36° from c and the last at 37° from a, 86° apart.", "Up to 13 eV, the mean ε₂, smoothed by 0.1 eV, has peaks of 5.1 at 6.8 eV and 2.0 at 8.3 eV.", "The remaining notes are on the crystal's structure and ground state.", "Its volume ends 7% smaller than in the measured structure from which it began. The calculation leaves out thermal and zero-point expansion."]}, "run_times": {"this_property": ["HSE06 single point with band energies (64 atoms, 15 k-points, bands at 5 k-points): 28 s on 16 vCPUs (Intel Xeon).", "r²SCAN+rVV10 single point with independent-particle optics (64 atoms, 32 k-points, 16-point k-mesh for the optics, 250 bands, k·p interpolation between the k-points): 43 s on 16 vCPUs (Intel Xeon).", "r²SCAN+rVV10 single point with independent-particle optics (64 atoms, 32 k-points, 1 k-point for the optics, 97 empty bands): 39 s on 16 vCPUs (AMD EPYC).", "Together these used 29 vCPU-minutes."]}}